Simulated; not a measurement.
{"formula": "LuNb0.5Ta0.5O4", "space_group": "C2/c", "property": "random alloy", "of": {"alloy": "LuNb1-xTaxO4", "x": 0.5}, "method": {"name": "r²SCAN on a special quasirandom cell of 120 atoms, at 0 K and without the entropy of mixing; the gap is HSE06's without spin–orbit coupling, self-consistent on one k-point, plus what a dense mesh adds in the end members, and with degenerate band edges averaged", "program": "The DFT code, and icet 4.0 for the arrangement", "known_error": "In our tests on 35 oxides of early transition metals to which it gave over 4 eV, HSE06's gap was always wider than the measured one, mostly an edge of absorption, by 1.0 eV on average; in 15 alloys, mostly of tetrahedral semiconductors, its bowing was 0.2 eV off on average."}, "notes": ["A point with no name holds a band edge of an end member, and in the alloy may lie on a valley's slope.", "The gap with spin–orbit coupling is HSE06's, less the 0.04 eV that the coupling takes from the end members' gaps in r²SCAN, in proportion.", "In our tests two codes' mixing energies differed by up to 1.3 meV per atom, which here would be 0.03 eV in the interaction parameter.", "The distances are means over each shared site's 4 nearest atoms.", "Coordinates of k are in the reciprocal axes of the conventional cell."], "structure": {"cell": {"a": 6.957, "b": 10.83, "c": 5.037, "beta": 131.51}, "sites": [["Lu", "4e", 0, 0.1298, 0.25], [{"Nb": 0.5, "Ta": 0.5}, "4e", 0, 0.6061, 0.25], ["O", "8f", 0.1626, 0.2885, 0.6614], ["O", "8f", 0.2521, 0.0319, 0.7871]], "relaxed_in": "r²SCAN", "starting_structure": "one between the relaxed LuNbO4 and LuTaO4, both begun in the structure of LuNbO4, which is a calculated one from the Materials Project"}, "values": {"band_gap_eV": 5.29, "band_gap_with_spin_orbit_eV": 5.25, "gap_type": "indirect", "valence_top_at": "Γ", "conduction_bottom_at": "near k = (0.09, 0, 0.4)", "least_direct_gap_eV": 5.45, "gaps_to_the_conduction_edge_at_other_points_eV": {"near k = (0.01, 0.2, 0.35)": 5.37, "zone-boundary point k = (0, 1, 0)": 5.4, "near k = (0.2, 1, −0.14)": 5.46, "near k = (0.59, 0, −0.61)": 5.56}, "bowing_at_this_x_eV": 0.89, "end_members_gaps_in_this_structure_eV": {"LuNbO4": 5.23, "LuTaO4": 5.75}, "mixing_energy_meV_per_atom": 0.3, "interaction_parameter_eV_per_shared_site": 0.008, "formation_energy_eV_per_atom": -3.473, "density_g_per_cm3": 8.79, "volume_Å3_per_atom": 11.84, "volume_above_vegards_law_percent": -0.1, "mean_nearest_neighbour_distances_Å": {"Nb–O": 1.89, "Ta–O": 1.9}}, "ground_state": {"method": "r²SCAN", "program": "dft", "energy_above_hull_meV_per_atom": 2}, "notes_on_the_results": {"notes": ["The structure is the supercell's average, in LuNbO4's symmetry, and the atoms lie up to 0.04 Å from its sites. A learned potential took the relaxation's first steps, and DFT finished it.", "The formation energy is relative to hcp Lu (ferromagnetic in r²SCAN, unlike the real metal; the moments lower that metal by about 25 meV per Lu atom), bcc Nb, bcc Ta and O₂ molecules."]}, "run_times": {"this_property": ["r²SCAN single point, 2 runs (12 atoms): 14 s (288 k-points) and 23 s (75 k-points, spin-polarised) on 4 vCPUs.", "r²SCAN relaxation (12 atoms, 75 k-points, 7 steps): 16 s on 4 vCPUs (Intel Xeon Platinum 8488C).", "r²SCAN single point with band energies, 2 runs (12 atoms, 75 k-points): 12 s (bands at 143 k-points) and 12 s (bands at 15 k-points) on 4 vCPUs.", "r²SCAN single point with band energies (12 atoms, 75 k-points, bands at 24 k-points): 3 s on 16 vCPUs (AMD EPYC).", "The learned potential PET-MAD, first guess at the structure, which DFT may not use (12 atoms): 13 s on 4 vCPUs (AMD EPYC).", "r²SCAN single point, 4 runs (12 atoms): from 8 s (80 k-points) to 18 s (288 k-points) on 4 vCPUs (AMD EPYC), summing to 48 s.", "r²SCAN relaxation (12 atoms, 75 k-points, 6 steps): 14 s on 4 vCPUs (AMD EPYC).", "r²SCAN relaxation (120 atoms, 2×2×2 k-mesh, 5 steps): 89 s on 16 vCPUs (AMD EPYC).", "r²SCAN single point with band energies, 2 runs: 7 s (12 atoms, 75 k-points, bands at 142 k-points) and 1.9 min (120 atoms, 1 k-point, bands at 9 k-points) on 16 vCPUs (AMD EPYC).", "r²SCAN single point with band energies, 4 runs (12 atoms): from 5 s (10 k-points, bands at 6 k-points) to 9 s (75 k-points, bands at 15 k-points) on 4 vCPUs (AMD EPYC), summing to 29 s.", "The learned potential PET-MAD, relaxations of the shaken end members, with the choice of their supercell (120 atoms): 55 s on 4 vCPUs (AMD EPYC).", "HSE06 single point with band energies, 4 runs (12 atoms, bands at 6 k-points): from 13 s (45 k-points) to 21 s (10 k-points) on 16 vCPUs (AMD EPYC), summing to 67 s.", "icet and the learned potential PET-MAD, search for a special quasirandom structure, and its relaxation to start DFT from (120 atoms): 27 s on 4 vCPUs (Intel Xeon).", "r²SCAN+SOC single point with band energies, 2 runs (12 atoms, 10 k-points, bands at 6 k-points): 11 to 12 s each on 4 vCPUs (AMD EPYC).", "HSE06 single point with unfolded bands (120 atoms, 1 k-point, bands at 6 k-points): 88 min on 16 vCPUs (AMD EPYC).", "Together these used 25 vCPU-hours.", "Its runs, timed or not, include those on its pure end members."]}}